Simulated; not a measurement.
{"formula": "SrV4O10", "space_group": "P-1", "property": "dielectric response", "method": {"name": "r²SCAN+U (U = 1 eV on V) finite displacements for the vibrations and the Born charges, by forces and Berry phases, and HSE06 perturbation theory for the electronic permittivity, at 0 K, in its magnetic order", "program": "dft", "known_error": "In our tests of this method on magnetic insulators in which HSE06 gave a value, most of them with a U, the electronic permittivity was typically 5% from the measured one (12 crystals, whose mean errors reached 10%), and the static one typically 7% (15, many measured at room temperature, whose mean errors reached 21%)."}, "notes": ["Perturbation theory here doesn't take r²SCAN with spin, so the electronic permittivity is HSE06's, on the same structure.", "The indices and the reflectance, at normal incidence, hold well below the gap and above the vibrations, and the polarisability is by Clausius and Mossotti's relation. A single permittivity is a mean over directions, and the single index and the reflectance follow from the mean electronic permittivity. The principal indices are listed lowest first, and the birefringence is their spread.", "Tensors have x along a and y in the plane of a and b, and a Born tensor is that of the atom at its site's listed position, with a row for each direction of the field. An element's sites are numbered in the structure's order.", "The listed frequencies are harmonic, at Γ and transverse, with each degenerate set given once. Stability away from Γ wasn't calculated.", "The remaining notes are on the crystal's structure and ground state.", "r²SCAN+U can choose the wrong magnetic order, or give one to a crystal that really has none.", "A U can give moments to a compound with one d electron that really has none, as it does the metal SrVO₃, and VO₂, whose ions really pair."], "caution": "Some of these results are doubtful; see the notes after them.", "values": {"static_permittivity": 12.3, "electronic_permittivity": 4.49, "ionic_permittivity": 7.86, "refractive_index": 2.12, "principal_refractive_indices": [1.911, 2.148, 2.281], "birefringence": 0.37, "reflectance_below_the_gap": 0.129, "electronic_polarisability_Å3_per_formula_unit": 24.7, "static_permittivity_tensor": [[11.9, 0.5, -0.5], [0.5, 14.5, 0.3], [-0.5, 0.3, 10.6]], "electronic_permittivity_tensor": [[5.14, -0.18, -0.05], [-0.18, 4.67, 0.02], [-0.05, 0.02, 3.65]], "born_charges_e": [{"site": "Sr", "mean": 2.83, "tensor": [[2.17, 0.03, -0.05], [0.07, 2.49, 0.07], [-0.03, 0.14, 3.84]]}, {"site": "V1", "mean": 4.78, "tensor": [[4.69, 0.43, 0.63], [0.12, 5.87, 0.03], [0.31, 0.02, 3.78]]}, {"site": "V2", "mean": 4.17, "tensor": [[3.74, 0.41, -1.07], [0.61, 5.0, 0.21], [-0.35, 0.09, 3.77]]}, {"site": "V3", "mean": 4.42, "tensor": [[4.91, 0.34, -0.03], [-0.1, 5.38, 0.23], [-0.49, 0.12, 2.97]]}, {"site": "V4", "mean": 4.0, "tensor": [[4.03, 0.11, 0.26], [0.28, 4.41, -0.35], [0.2, -0.18, 3.56]]}, {"site": "O1", "mean": -1.84, "tensor": [[-0.92, 0.11, 0.05], [0.07, -1.48, 0.12], [0.38, -0.05, -3.11]]}, {"site": "O2", "mean": -1.75, "tensor": [[-0.99, -0.32, -0.12], [-0.27, -1.08, -0.07], [0.25, -0.15, -3.18]]}, {"site": "O3", "mean": -1.52, "tensor": [[-2.43, 0.5, -0.78], [0.58, -0.8, 0.36], [-0.39, 0.13, -1.33]]}, {"site": "O4", "mean": -1.55, "tensor": [[-2.12, 0.38, 1.08], [0.54, -1.0, -0.53], [0.44, -0.15, -1.53]]}, {"site": "O5", "mean": -2.67, "tensor": [[-3.22, -1.03, 0.03], [-0.74, -4.13, 0], [-0.13, 0, -0.68]]}, {"site": "O6", "mean": -2.62, "tensor": [[-2.49, -0.05, 0.16], [-0.29, -4.75, -0.1], [0.09, -0.05, -0.63]]}, {"site": "O7", "mean": -1.26, "tensor": [[-0.75, -0.12, -0.16], [-0.17, -0.74, -0.41], [-0.52, -0.25, -2.31]]}, {"site": "O8", "mean": -1.76, "tensor": [[-1.18, 0.15, 0.37], [0.21, -1.12, 0.25], [-0.03, 0.36, -2.99]]}, {"site": "O9", "mean": -2.53, "tensor": [[-2.26, 0.05, -0.33], [-0.22, -4.06, 0.3], [0.07, -0.05, -1.26]]}, {"site": "O10", "mean": -2.69, "tensor": [[-3.17, -0.99, -0.04], [-0.69, -3.99, -0.1], [0.22, 0.04, -0.9]]}], "infrared_active_frequencies_cm-1": [95, 109, 118, 139, 149, 167, 181, 184, 197, 212, 220, 246, 248, 269, 279, 288, 301, 316, 335, 351, 358, 364, 385, 404, 408, 420, 429, 461, 475, 495, 500, 513, 542, 644, 654, 701, 738, 761, 865, 867, 887, 984], "permittivity_that_each_adds": [0.34, 0.34, 0.96, 0.01, 0.36, 0.08, 0.01, 0.13, 0.03, 0.04, 0.07, 0.05, 0.03, 0.1, 0.06, 0.15, 0.08, 0.14, 0.85, 0.11, 0.04, 0.14, 0.05, 0.04, 0.02, 0.02, 0.14, 0.12, 0.19, 0.84, 0.85, 0.88, 0.14, 0.04, 0.04, 0.01, 0.02, 0.05, 0.01, 0.06, 0.17, 0.06], "other_optical_frequencies_cm-1": [75, 105, 117, 123, 135, 147, 156, 167, 173, 182, 190, 204, 214, 226, 228, 248, 250, 279, 291, 306, 324, 334, 345, 366, 384, 387, 400, 402, 440, 460, 464, 482, 495, 500, 529, 544, 655, 714, 736, 752, 761, 888, 904, 945, 1030], "highest_polar_longitudinal_frequency_cm-1": 1036}, "structure": {"cell": {"a": 6.156, "b": 7.34, "c": 8.948, "alpha": 89.87, "beta": 87.73, "gamma": 72.61}, "sites": [["Sr", "2i", 0.1813, 0.2065, 0.0157], ["V", "2i", 0.1188, 0.9655, 0.661], ["V", "2i", 0.1334, 0.471, 0.6604], ["V", "2i", 0.4579, 0.3808, 0.3394], ["V", "2i", 0.4737, 0.8871, 0.336], ["O", "2i", 0.0751, 0.4939, 0.8424], ["O", "2i", 0.0836, 0.9643, 0.8448], ["O", "2i", 0.1563, 0.9655, 0.397], ["O", "2i", 0.1743, 0.4531, 0.4094], ["O", "2i", 0.198, 0.1935, 0.646], ["O", "2i", 0.2044, 0.7052, 0.6292], ["O", "2i", 0.4344, 0.3631, 0.1625], ["O", "2i", 0.4506, 0.9186, 0.1544], ["O", "2i", 0.4697, 0.8777, 0.6019], ["O", "2i", 0.4703, 0.3875, 0.6326]], "relaxed_in": "r²SCAN+U (U = 1 eV on V)", "starting_structure": "a calculated one from the Materials Project"}, "ground_state": {"method": "r²SCAN+U", "program": "dft", "energy_above_hull_meV_per_atom": 0, "magnetic_order": "ferromagnetic", "kind_of_order_is_decided_in_this_method": false}, "notes_on_the_results": {"notes": ["Of the 7.86 that the ions add to the mean permittivity, 0.96 comes from the vibration at 118 cm⁻¹ (kinetic energy 57% Sr, 29% O and 14% V), 0.88 from that at 513 cm⁻¹ (78% O and 22% V) and 0.85 from that at 335 cm⁻¹ (80% O and 19% V). The lowest vibration that adds 0.1 or more is at 95 cm⁻¹ (63% Sr, 23% O and 14% V), and adds 0.34. The polar vibrations' mean frequency, weighted by what each adds and taken over inverse squares, is 201 cm⁻¹.", "The lowest optical vibration's kinetic energy is 72% Sr and 23% O, and the highest one's 75% O and 25% V.", "Where the gap without exact exchange is narrow or closed, as it is here, HSE06's electronic permittivity can be far off.", "The structure's symmetry forbids piezoelectricity.", "For comparison, the crystal was relaxed again and calculated wholly in PBEsol, with a U of 2.4 eV on V. Its volume there is 0.8% smaller. That gives a mean electronic permittivity of 5.91 and a static one of 14.1, with the lowest vibration at 73 cm⁻¹. That relaxation, and any run in PBEsol with phonons or Berry phases, count in this record's times, but not in its values.", "The remaining notes are on the crystal's structure and ground state.", "The magnetic order is undecided, since the lowest states are too close to rank with confidence."]}, "run_times": {"this_property": ["r²SCAN+U finite-difference Γ-point phonons with their ground state (30 atoms, 60 k-points, spin-polarised): 82 min on 16 vCPUs (AMD EPYC).", "r²SCAN+U single point with Berry-phase polarisation, 91 runs (30 atoms, 150 k-points, spin-polarised): 4.2 to 8.6 min each on 16 vCPUs, summing to 9.4 h.", "HSE06 single point (30 atoms, 24 k-points, spin-polarised): 9.2 min on 16 vCPUs (AMD EPYC).", "HSE06 DFPT permittivity and Born charges with their ground state (30 atoms, 24 k-points, spin-polarised): 51 min on 32 vCPUs (AMD EPYC).", "PBEsol+U single point, 3 runs (30 atoms, spin-polarised): from 10 s (24 k-points) to 1.8 min (120 k-points) on 16 vCPUs, summing to 2.3 min.", "PBEsol+U search for the lowest filling of the orbitals (30 atoms, 8 k-points, spin-polarised, light settings): 9 s on 4 vCPUs (AMD EPYC).", "PBEsol+U relaxation (30 atoms, 24 k-points, spin-polarised, 9 steps): 3.5 min on 16 vCPUs (AMD EPYC).", "PBEsol+U single point with band energies, 3 runs (30 atoms, 120 k-points, spin-polarised): from 87 s (bands at 15 k-points) to 2.6 min (bands at 117 k-points) on 16 vCPUs, summing to 6.0 min.", "PBEsol+U DFPT Γ-point phonons, permittivity and Born charges with their ground state (30 atoms, 60 k-points, 96-point k-mesh for the field's response in a reduced basis, spin-polarised): 3.5 h on 16 vCPUs (Intel Xeon).", "Together these used 261 vCPU-hours."]}}